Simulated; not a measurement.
{"what": "Modifying a surface, as before an etch: added HF, on bare Si(100), with buckled dimers (p(2×2))", "coverage": "4 HF molecules in the cell, which is 3.4 per nm², or 1/2 for each (1×1) cell of the unreconstructed face", "series": "The coverage changes, through 1, 2, 4, 6 and 8 in the cell.", "method": "Plane-wave PAW DFT in our DFT code, with a smooth cutoff centred on 570 eV, a Γ-centred 3×3 mesh, a dipole correction, and Gaussian smearing of 0.02 eV, extrapolated to zero. Slabs and gases were relaxed in r²SCAN+rVV10. RPBE, rev-vdW-DF2 and HSE06 are single points on the r²SCAN+rVV10 structures and lattice, and of those only rev-vdW-DF2 has dispersion. The cell keeps the untreated lattice, so a modified layer can be strained. Energies have no zero-point, thermal or spin–orbit terms, and none is a barrier. Each slab's energy had a search for lower electronic states, spin-polarised ones included (a lighter one in HSE06). Each gas is the lowest of a few shapes, in each functional's own lowest spin, which needn't be the measured ground state.", "starting_surface": "H₁₆Si₅₆, over 118.2 Å². The slab was cut from the bulk crystal, with 7 atomic layers and an H-capped back. The lowest 2 layers and their H are held. The p(2×2) buckling stands in for the real face's closely related c(4×2).", "search": "Basin hopping with short anneals, on the learned potentials PET-MAD-XS and PET-MAD-S (1.6), which have no spin, tried 9,002 structures, with the added atoms on the surface, in its bonds and beneath it. The lowest structures on like materials, from other starting surfaces and with other added elements were also tried here, first on a learned potential. The surface's own atoms could move, but none was added or lost. A structure didn't count if a molecule had come off (but for a hydride that hydrogen bonds hold), if two like added atoms had bonded, if one lay among the held atoms, or if it stood over 6 Å above the starting top. DFT calculated 16 of them and relaxed 5, with PET-MAD-S choosing the optimiser's steps. The lowest in this cell needn't be the real surface's form, nor one that it can reach.", "known_errors": "This kind's check against measurements passed for structures, and missed for energies and levels. In r²SCAN+rVV10, 25 bond lengths of adatoms on metals, Si and Ge were off by a mean 1.3% (0.03 Å), and the commonest site was right in all 30 layers, though for I on Ni(100) the lowest structure was a rebuilt one, and not the measured overlayer. It overbound H, O, Cl and I on metals by a mean 12% of the bond to the free atom (0.41 eV in 14 cases, against a mark of 8%), and by 28% in the four with a halogen. On those 14, rev-vdW-DF2 erred by 12% and RPBE by 5%. They take the lowest calculated coverage, which can be below the measured one. In r²SCAN+rVV10, eight changes of a work function, ionisation energy or electron affinity were off by a mean 38% (0.51 eV, against a mark of 25%), and 11 of 12 measured signs were right. The largest error was 87% (2.6 eV), for O on diamond, where the search found a rebuilt layer that the real surface needn't have. No binding energy was checked on a semiconductor. Against nine measured enthalpies of reactions among main-group gases, the bare electronic energies were off by a mean 2% (0.16 eV) in r²SCAN+rVV10, 8% in RPBE, 5% in rev-vdW-DF2 and 2% in HSE06. Against four of tungsten's fluorides, which also lack spin–orbit coupling, r²SCAN+rVV10 overbound by a mean 7% (0.9 eV). Removal energies haven't been checked against measurements, and aren't etch rates. They can jump by several eV between coverages, with how well the hole heals. Of about 1,600 whose remaining atoms another calculation also reached, a fifth were over 10% lower with the rest in its lowest known form. RPBE's removal energies can be far below the others'. In one test each on Si, TiN and HfO₂, relaxing the slabs in RPBE at its own volume raised them by 1, 5 and 19% (up to 0.65 eV), which closed under a fifth of that difference. A second search, twice as hard and from another seed, ended over 0.05 eV a cell above or below the first in 3 of 78 plain overlayers, and in 33 of 76 rebuilt layers. Those 33 differed by a median 3% of the mean reaction energy (0.04 eV), and four by over 10%. On the same structures and one k-point, VASP differed from our DFT code by a mean 0.7% in both 173 reaction energies (0.01 eV) and 100 removal energies (0.03 eV).", "lowest_structure_in_r²SCAN+rVV10": "The added atoms lie on the surface, and break none of its back bonds. Still whole: 0 of the 4 HF.", "reaction_energies_eV (negative is downhill)": [{"reaction": "HF(g) → HF(surface, split or whole)", "mean_from_the_starting_surface": {"r²SCAN+rVV10": -3.17, "RPBE": -2.6, "rev-vdW-DF2": -2.86, "HSE06": -3.0}, "methods_on_its_sign": "they agree", "mean_from_2_to_4_in_the_cell": {"r²SCAN+rVV10": -3.2, "RPBE": -2.63, "rev-vdW-DF2": -2.89, "HSE06": -3.03}}], "taking_off_an_atom": {"about": "The energy to take one atom of the surface into the gas, alone or with ligands from within 5 Å. PET-MAD-S ranked up to 12 unlike atoms that have enough within that reach, mostly with only their own and the nearest others, and DFT relaxed what the easiest of those left behind. That had no further search, so each value is an upper bound on its reaction's energy in this cell. A lone atom was taken from a modified site. Bonds and moves are net changes, since a like atom can drop into the hole. Only these products were tried.", "from_this_surface": [{"leaves_as": "SiF(g)", "its_unpaired_electrons_in_r²SCAN+rVV10": 1, "energy_eV": {"r²SCAN+rVV10": 6.25, "RPBE": 5.31, "rev-vdW-DF2": 5.75, "HSE06": 6.16}, "methods_on_the_sign": "they agree", "bonds_cut": {"Si–Si": 3}, "its_ligands": "It had 1 of its 1 ligand already.", "atoms_tried": 4, "largest_move_of_the_rest_Å": 1.0}, {"leaves_as": "SiF₂(g)", "its_unpaired_electrons_in_r²SCAN+rVV10": 0, "energy_eV": {"r²SCAN+rVV10": 5.36, "RPBE": 4.29, "rev-vdW-DF2": 4.63, "HSE06": 5.12}, "methods_on_the_sign": "they agree", "bonds_cut": {"Si–Si": 3, "Si–H": 1, "Si–F": 2}, "net_bonds_gained_by_the_rest": {"Si–H": 1}, "its_ligands": "It had none of its 2 ligands, and took 2 from other atoms.", "atoms_tried": 3, "largest_move_of_the_rest_Å": 1.92}, {"leaves_as": "SiF₄(g)", "its_unpaired_electrons_in_r²SCAN+rVV10": 0, "energy_eV": {"r²SCAN+rVV10": 5.01, "RPBE": 4.36, "rev-vdW-DF2": 4.79, "HSE06": 4.97}, "methods_on_the_sign": "they agree", "bonds_cut": {"Si–Si": 3, "Si–H": 1, "Si–F": 4}, "net_bonds_gained_by_the_rest": {"Si–H": 1}, "its_ligands": "It had none of its 4 ligands, and took 4 from other atoms.", "atoms_tried": 1, "largest_move_of_the_rest_Å": 1.93, "with_the_rest_in_its_lowest_known_form": {"about": "Another calculation reached a lower structure of the remaining atoms, by taking SiH₂ off the surface with added H (6 in the cell). Getting there from this one may take several hops, which weren't calculated.", "energy_eV": {"r²SCAN+rVV10": 4.5, "RPBE": 3.61, "rev-vdW-DF2": 4.04, "HSE06": 4.43}}}], "from_the_starting_surface": [{"leaves_as": "Si(g)", "its_unpaired_electrons_in_r²SCAN+rVV10": 2, "energy_eV": {"r²SCAN+rVV10": 6.2, "RPBE": 5.56, "rev-vdW-DF2": 5.83, "HSE06": 6.2}, "methods_on_the_sign": "they agree", "bonds_cut": {"Si–Si": 3}, "atoms_tried": 4, "largest_move_of_the_rest_Å": 0.83}]}, "the_modified_layer": {"about": "All in r²SCAN+rVV10, as means over each group. For the surface's own atoms, two numbers are the values before and after the modification. Bonds are judged by distance. A back bond joins two of the starting surface's atoms, other than H and terminal groups, and counts as broken once it's 25% longer or another atom has gone into it. ICOHP (more negative for a stronger covalent bond, and not a bond energy) and the bond order ICOBI come from our DFT code's own, still provisional projection, and compare only between bonds of the same elements. Bader's charges are left out where their basins are in doubt. Löwdin's depend on the projection, and show only trends.", "added_atoms": [{"atoms": "4 F, bonded to 1 Si", "height_over_those_Å": 1.5, "Bader_charge_e": -0.88, "Löwdin_charge_e": -0.47, "F–Si": {"length_Å": 1.609, "ICOHP_eV": -8.02, "ICOBI": 0.65}}, {"atoms": "4 H, bonded to 1 Si", "height_over_those_Å": 1.4, "Bader_charge_e": -0.65, "Löwdin_charge_e": -0.02, "H–Si": {"length_Å": 1.49, "ICOHP_eV": -6.13, "ICOBI": 0.94}}], "lowest_and_highest_added_atom_over_the_starting_top_Å": [1.13, 1.21], "mean_distance_to_the_nearest_like_added_atom_Å": {"F": 5.23, "H": 5.17}, "the_surface's_atoms": [{"atoms": "4 Si, bonded to 1 F of the added atoms", "rise_Å": -0.3, "Bader_charge_e": [0.32, 0.83], "change_of_Löwdin_charge_e": 0.83, "back_bonds_an_atom": {"before": 3.0, "kept": 3.0}, "kept_back_bonds": {"to": "Si", "length_Å": [2.369, 2.375], "ICOHP_eV": [-5.43, -5.48], "ICOBI": [0.983, 0.894]}}, {"atoms": "4 Si, bonded to 1 H of the added atoms", "rise_Å": 0.46, "Bader_charge_e": [-0.35, 0.73], "change_of_Löwdin_charge_e": -0.11, "back_bonds_an_atom": {"before": 3.0, "kept": 3.0}, "kept_back_bonds": {"to": "Si", "length_Å": [2.334, 2.374], "ICOHP_eV": [-5.75, -5.39], "ICOBI": [1.018, 0.919]}}], "broken_back_bonds_in_the_cell": 0}, "levels_eV": {"about": "The edges are the highest filled and lowest empty levels on the mesh, from the vacuum over the top face. The whole slab's are often states of its untreated back. They are a thin slab's, which may be surface states, and aren't the bulk's ionisation energy or electron affinity.", "edges": {"r²SCAN+rVV10": {"before": {"whole_slab": [-5.34, -4.99]}, "after": {"whole_slab": [-5.95, -4.61]}}, "HSE06": {"before": {"whole_slab": [-5.5, -4.79]}, "after": {"whole_slab": [-6.25, -4.47]}}}, "rise_of_the_vacuum_level_over_the_held_atoms'_potential": {"r²SCAN+rVV10": 0.36, "RPBE": 0.41, "rev-vdW-DF2": 0.43, "HSE06": 0.44}}, "other_structures": {"others_that_r²SCAN+rVV10_relaxed_to_within_0.01_to_0.2_eV_a_cell": 2}, "structure": {"about": "Relaxed in r²SCAN+rVV10, in Cartesian Å, and without its 48 deepest atoms.", "cell": [[10.872, 0.0, 0.0], [0.0, 10.872, 0.0], [0.0, 0.0, 29.0]], "added": ["F 0.10 2.62 12.43", "F 5.54 8.05 12.43", "F 5.33 2.82 12.42", "F 10.77 8.26 12.42", "H 2.58 0.14 12.35", "H 2.85 5.30 12.35", "H 8.29 10.74 12.35", "H 8.02 5.57 12.35"], "others": ["Si 2.22 0.50 10.95", "Si 7.65 5.93 10.95", "Si 3.22 4.94 10.95", "Si 8.65 10.37 10.95", "Si 0.51 2.21 10.92", "Si 5.95 7.64 10.92", "Si 4.92 3.23 10.92", "Si 10.36 8.67 10.92", "Si 4.14 6.72 9.73", "Si 9.58 1.29 9.73", "Si 4.00 1.42 9.73", "Si 9.44 6.86 9.73", "Si 6.87 9.45 9.73", "Si 1.43 4.01 9.73", "Si 6.73 4.15 9.73", "Si 1.30 9.59 9.73", "Si 2.72 8.15 8.48", "Si 10.87 5.44 8.48", "Si 8.15 2.72 8.48", "Si 5.44 0.00 8.48", "Si 10.87 0.00 8.24", "Si 5.44 5.44 8.24", "Si 2.72 2.72 8.24", "Si 8.15 8.15 8.24"]}, "beyond_DFT": {"method": "The RPA is exact exchange and the random-phase approximation's correlation on PBEsol's orbitals, in our DFT code, as single points without spin on the r²SCAN+rVV10 structures, and rSE adds renormalised single excitations. The slabs have one shifted k-point, or 2×2 where that needed a large correction, and 10 Å or more of vacuum, and the response a cutoff of 200 eV, with our DFT code's own corrections for the mesh and that cutoff. A 2×2 mesh moved three such energies by at most 2%, and six with large corrections by 1 to 22% (about 0.02 eV at most). 400 eV moved three on Si(100) by about 1%. These values haven't been checked against measurements.", "k_mesh": "1×1", "reaction": "HF(g) → HF(surface, split or whole)", "mean_from_the_starting_surface_eV": {"RPA": -2.95, "RPA+rSE": -3.19}}, "run_times": ["r²SCAN+rVV10 relaxation of the starting surface in our DFT code, with other functionals' single points (72 atoms): 426 s on 16 vCPUs (AMD EPYC).", "r²SCAN+rVV10 relaxations of a gas in our DFT code, with other functionals' single points, 5 runs (1 to 5 atoms): 69 to 1,851 s each on 8 vCPUs (AMD EPYC).", "r²SCAN+rVV10 relaxations with the treatment undone, in our DFT code (72 atoms): 413 s on 16 vCPUs (AMD EPYC).", "r²SCAN+rVV10 relaxations of the surfaces that products leave behind, in our DFT code, with other functionals' single points, 2 runs (71 to 77 atoms): 1,084 to 3,032 s each on 16 vCPUs (AMD EPYC).", "HSE06 single points in our DFT code, from r²SCAN+rVV10's states, 2 runs (71 to 80 atoms): 52 to 77 s each on one H200.", "basin hopping on the learned potentials PET-MAD-XS and PET-MAD-S (1.6), 2 runs (80 atoms): 1,186 to 1,585 s each on 16 vCPUs (AMD EPYC, Intel Xeon).", "r²SCAN+rVV10 relaxations of a coverage's candidates in our DFT code, with other functionals' single points (80 atoms): 1,091 s on 16 vCPUs (AMD EPYC).", "relaxations with a learned potential, and not DFT, 2 runs (80 atoms): 1 s each on one shared H100.", "a look for atoms to remove, on the learned potential PET-MAD-S (1.6): 26 s on 16 vCPUs (Intel Xeon).", "the RPA on PBEsol's orbitals, in our DFT code, 3 runs (2 to 80 atoms): 10 to 31 s each on one H200."]}